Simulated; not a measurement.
{"material": "amorphous SiO₂/largely crystalline HfO₂ with an oxide layer of 75% Ca and 25% Sn", "family": "dipole layers between amorphous silica and largely crystalline hafnia", "design": {"dopant": "Sn", "codopant": "Ca", "share": 75}, "added_cations_1e14_per_cm2": {"Ca": 5.44, "Sn": 1.81}, "method": "Learned potentials made this structure. NEP89 quenched the two films, and PET-MAD relaxed them, and then, with every mass set to 25 u, melted the middle of the stack at 5000 K, held it at 3200 K for 4.5 ps, cooled it to 1400 K in 9 ps and then to 100 K, and relaxed it. r²SCAN at 500 eV (PAW, Γ point, dipole correction) then relaxed it for up to 12 steps, towards 0.12 eV/Å. Atoms tagged 0 stayed where the potentials put them, and those tagged 2 moved as one body. The undoped stacks' and crystalline oxides' values were calculated beforehand in the DFT code, with the same PAW files. A threshold shift is the vacuum step of a blank, which is the same stack with a layer of HfO₂, less this stack's.", "check_against_measurements": "This method missed its check: for six elements, differences between mean shifts were 0.32 V off, where 0.25 was allowed and predicting no change gives 0.44. That supports a large change's direction, and not its size. The other quantities are unchecked. No measured shift was compared for Ca. No measured shift was compared for Sn.", "limits": "There is no silicon channel, gate metal or fixed charge, and the layer was put at the interface by hand. The potentials have no explicit long-range electrostatics. PET-MAD's energies favour large dipoles more than r²SCAN's do, so it probably exaggerates differences between layers. The slab's free faces can set its gap. The melt's height is fixed by an assumed volume for each oxide, which the added thickness mostly repeats.", "note": "This is one small glass. Its step scatters from glass to glass by 0.6 to 1.2 V, depending on the layer, so only the mean of many is a prediction. A state's shares are as the DFT code divides it among the atoms, and another division would give other shares.", "zero_of_the_shifts": "The blank only adds HfO₂ to HfO₂, which should shift nothing, yet its vacuum step lies 0.26 ± 0.05 V from that of the stack with no layer, for an unknown cause. So the zero of these shifts is unsure by about that much, and those from the blank were mostly more negative than the measured ones.", "threshold_shift_of_all_cells_V": {"mean": -0.666, "standard_error": 0.08, "cells": 123, "mean_from_the_stack_with_no_layer": -0.394}, "r2SCAN": {"vacuum_step_hafnia_less_silica_eV": 0.989, "slab_gap_eV": 3.08, "highest_filled_state_shares": {"O": 0.95, "Si": 0.0, "Hf": 0.05, "Sn": 0.0, "Ca": 0.0}, "lowest_empty_state_shares": {"O": 0.65, "Si": 0.28, "Hf": 0.0, "Sn": 0.01, "Ca": 0.06}, "threshold_shift_V": -2.83, "largest_force_left_eV_per_angstrom": 0.103, "dopants": {"Ca": {"effective_coordination_number": 4.1, "oxygen_bond_angstrom": 2.286, "share_of_its_oxygens_on_Si": 0.75, "share_of_its_oxygens_on_Hf": 0.35}, "Sn": {"effective_coordination_number": 5.05, "oxygen_bond_angstrom": 2.038, "share_of_its_oxygens_on_Si": 0.22, "share_of_its_oxygens_on_Hf": 0.78}}, "Si_O_Si_bridges": 41, "oxygens_on_one_Si": 14, "O_O_bonds": 0}, "structure_from_the_learned_potentials": {"cell_angstrom": [10.5, 10.5, 29.0], "elements": "O Si O Si O O Si Si O Si O Si O O O O Si O O O O Si Si O O O Si O O O O O Si O O O O Si O O O O Si O O Si Si Si O O O Si O O Si O O O O O O Si Si O O O O O Si Si Si Si O Hf O O Hf O O O Hf Hf O O O Hf O Hf O Hf O O Hf O O O O Hf O O O O O Hf Hf O O Hf Hf O O Hf Hf O Hf O O Hf O O O O O O O O Hf O Hf O Hf O O O O O O Hf O O O Hf Hf Hf O Sn Ca O O Ca Ca O O O Ca Ca Sn O O O O Ca", "tags": "001110000111110001010111100110010101011101101011111100110110000000000011112222222112121111212222121111112121222222222121111222211122121211112111111111111111111111", "positions_angstrom": [[10.264, 2.8, 5.481], [2.263, 7.018, 7.025], [2.455, 3.094, 18.109], [7.993, 8.309, 15.234], [3.75, 6.028, 10.51], [3.798, 2.827, 8.27], [10.419, 5.594, 7.521], [8.931, 3.667, 5.99], [3.517, 6.931, 6.022], [5.03, 5.161, 10.9], [6.409, 1.981, 9.222], [4.827, 2.325, 9.527], [8.562, 4.139, 12.211], [6.557, 10.123, 10.582], [2.628, 7.058, 8.606], [5.298, 7.05, 7.846], [6.586, 6.3, 8.438], [10.421, 2.264, 12.797], [7.691, 7.498, 8.503], [8.901, 6.021, 10.436], [1.378, 5.684, 6.842], [0.558, 0.833, 12.376], [0.274, 9.078, 14.773], [9.125, 3.012, 10.068], [2.134, 1.007, 12.172], [4.754, 1.205, 6.329], [3.985, 2.627, 6.666], [8.647, 0.286, 8.933], [9.33, 8.494, 14.316], [5.816, 10.239, 8.299], [1.142, 0.468, 6.111], [5.012, 3.763, 14.57], [9.658, 3.0, 8.551], [0.494, 9.643, 16.222], [2.437, 2.69, 6.117], [3.924, 6.164, 14.842], [10.167, 6.987, 8.297], [9.214, 3.264, 13.46], [2.878, 4.63, 13.019], [9.976, 4.506, 14.284], [7.506, 3.908, 5.203], [4.242, 8.695, 10.004], [7.012, 0.42, 9.211], [3.308, 9.922, 7.421], [0.507, 4.639, 11.277], [5.055, 7.336, 6.259], [10.125, 10.091, 9.531], [9.064, 7.267, 9.407], [6.247, 5.725, 9.952], [6.689, 8.003, 14.329], [9.545, 8.651, 10.065], [4.257, 4.916, 13.814], [1.452, 8.335, 6.517], [1.031, 9.946, 8.517], [3.103, 7.482, 10.112], [4.257, 0.967, 10.248], [5.306, 8.948, 6.035], [2.102, 7.825, 11.323], [8.185, 2.374, 14.219], [5.923, 6.235, 5.393], [10.247, 4.506, 8.703], [1.723, 9.815, 7.096], [6.281, 4.722, 5.964], [6.855, 5.044, 7.454], [4.933, 3.802, 6.036], [8.547, 2.899, 7.372], [9.44, 5.187, 6.299], [0.447, 2.175, 7.966], [0.943, 2.064, 6.396], [4.836, 10.209, 6.994], [4.881, 10.014, 10.768], [9.457, 4.469, 10.905], [3.114, 5.738, 17.807], [0.534, 9.457, 18.337], [0.647, 6.448, 23.733], [0.642, 8.889, 23.795], [9.396, 2.501, 23.372], [2.392, 6.497, 21.775], [4.142, 6.446, 23.732], [2.394, 1.249, 21.791], [2.393, 7.743, 23.364], [4.224, 4.111, 18.544], [7.691, 4.226, 16.413], [9.393, 9.222, 21.982], [0.796, 5.283, 16.623], [5.896, 2.501, 23.372], [4.191, 0.099, 20.121], [5.879, 1.448, 19.651], [3.902, 8.344, 16.454], [2.348, 6.815, 19.617], [5.89, 6.501, 21.774], [0.707, 2.609, 19.891], [0.646, 5.084, 22.257], [2.394, 3.967, 21.975], [7.644, 8.889, 23.797], [0.644, 3.646, 23.791], [7.568, 0.105, 20.106], [9.393, 7.745, 23.365], [5.821, 0.166, 18.062], [4.06, 7.932, 19.672], [9.391, 8.228, 18.161], [1.409, 7.858, 14.518], [4.162, 2.621, 19.94], [9.392, 6.882, 19.674], [4.144, 10.336, 22.273], [0.655, 0.134, 20.103], [9.396, 6.497, 21.778], [2.513, 6.946, 16.259], [7.645, 10.337, 22.275], [5.895, 3.972, 21.978], [7.645, 1.204, 23.75], [2.394, 2.499, 23.373], [0.644, 10.336, 22.273], [9.398, 3.967, 21.973], [7.647, 5.083, 22.254], [0.647, 1.202, 23.749], [4.142, 8.888, 23.793], [9.418, 1.559, 19.679], [4.145, 1.202, 23.748], [7.618, 2.61, 19.861], [4.115, 5.364, 20.149], [9.456, 3.015, 18.123], [0.792, 5.373, 19.921], [5.895, 9.226, 21.985], [7.647, 3.646, 23.787], [5.894, 1.253, 21.791], [5.893, 7.744, 23.364], [0.515, 10.149, 13.518], [7.684, 9.396, 18.353], [7.711, 9.465, 16.287], [4.144, 5.083, 22.256], [2.393, 9.222, 21.982], [7.592, 5.378, 20.146], [9.395, 1.248, 21.792], [8.202, 6.858, 15.964], [7.642, 6.449, 23.728], [5.843, 2.904, 18.011], [2.428, 1.461, 19.659], [0.648, 7.949, 20.0], [9.22, 5.507, 18.187], [4.143, 3.644, 23.789], [7.605, 4.115, 18.482], [4.234, 9.377, 18.228], [5.918, 6.818, 19.677], [1.821, 7.877, 17.89], [0.67, 4.053, 18.377], [5.797, 6.749, 16.197], [4.767, 9.608, 12.308], [9.351, 0.243, 18.215], [6.534, 2.539, 15.583], [2.199, 3.169, 11.592], [5.891, 5.444, 18.173], [7.644, 7.92, 19.93], [10.449, 0.381, 10.898], [2.7, 9.364, 12.987], [6.261, 7.834, 12.328], [9.342, 5.251, 16.071], [2.465, 0.032, 18.185], [4.687, 3.571, 10.6], [5.32, 5.499, 12.479], [6.007, 8.119, 18.069], [1.175, 6.106, 12.821]]}, "structure_after_r2SCAN": {"cell_angstrom": [10.5, 10.5, 29.0], "elements": "O Si O Si O O Si Si O Si O Si O O O O Si O O O O Si Si O O O Si O O O O O Si O O O O Si O O O O Si O O Si Si Si O O O Si O O Si O O O O O O Si Si O O O O O Si Si Si Si O Hf O O Hf O O O Hf Hf O O O Hf O Hf O Hf O O Hf O O O O Hf O O O O O Hf Hf O O Hf Hf O O Hf Hf O Hf O O Hf O O O O O O O O Hf O Hf O Hf O O O O O O Hf O O O Hf Hf Hf O Sn Ca O O Ca Ca O O O Ca Ca Sn O O O O Ca", "tags": "001110000111110001010111100110010101011101101011111100110110000000000011112222222112121111212222121111112121222222222121111222211122121211112111111111111111111111", "positions_angstrom": [[10.264, 2.8, 5.481], [2.263, 7.018, 7.025], [2.529, 3.236, 17.902], [8.003, 8.41, 15.078], [3.79, 6.032, 10.466], [3.798, 2.827, 8.27], [10.419, 5.594, 7.521], [8.931, 3.667, 5.99], [3.517, 6.931, 6.022], [5.054, 5.16, 10.882], [6.426, 1.991, 9.176], [4.851, 2.331, 9.509], [8.583, 4.14, 12.186], [6.562, 10.146, 10.564], [2.628, 7.058, 8.606], [5.298, 7.05, 7.846], [6.586, 6.3, 8.438], [10.518, 2.317, 12.712], [7.691, 7.498, 8.503], [8.894, 6.022, 10.414], [1.378, 5.684, 6.842], [0.606, 0.863, 12.281], [0.243, 9.122, 14.626], [9.129, 3.017, 10.061], [2.181, 1.004, 12.051], [4.754, 1.205, 6.329], [3.985, 2.627, 6.666], [8.643, 0.279, 8.883], [9.308, 8.572, 14.111], [5.816, 10.239, 8.299], [1.142, 0.468, 6.111], [5.066, 3.882, 14.602], [9.658, 3.0, 8.551], [0.498, 9.741, 16.039], [2.437, 2.69, 6.117], [3.897, 6.289, 14.632], [10.167, 6.987, 8.297], [9.289, 3.273, 13.417], [2.959, 4.572, 12.922], [10.057, 4.535, 14.185], [7.506, 3.908, 5.203], [4.275, 8.696, 9.958], [7.018, 0.429, 9.198], [3.308, 9.922, 7.421], [0.528, 4.678, 11.224], [5.055, 7.336, 6.259], [10.119, 10.097, 9.505], [9.064, 7.274, 9.406], [6.272, 5.727, 9.938], [6.665, 8.112, 14.224], [9.552, 8.662, 10.051], [4.292, 4.956, 13.757], [1.452, 8.335, 6.517], [1.031, 9.946, 8.517], [3.133, 7.489, 10.106], [4.273, 0.975, 10.206], [5.306, 8.948, 6.035], [2.157, 7.835, 11.326], [8.292, 2.337, 14.157], [5.923, 6.235, 5.393], [10.247, 4.506, 8.703], [1.723, 9.815, 7.096], [6.281, 4.722, 5.964], [6.855, 5.044, 7.454], [4.933, 3.802, 6.036], [8.547, 2.899, 7.372], [9.44, 5.187, 6.299], [0.447, 2.175, 7.966], [0.943, 2.064, 6.396], [4.836, 10.209, 6.994], [4.883, 10.024, 10.738], [9.474, 4.487, 10.894], [3.192, 5.878, 17.618], [0.6, 9.605, 18.164], [0.72, 6.602, 23.53], [0.715, 9.044, 23.591], [9.47, 2.656, 23.169], [2.466, 6.651, 21.571], [4.215, 6.601, 23.528], [2.467, 1.403, 21.587], [2.466, 7.897, 23.16], [4.296, 4.247, 18.358], [7.762, 4.317, 16.226], [9.466, 9.376, 21.778], [0.864, 5.432, 16.429], [5.969, 2.656, 23.169], [4.268, 0.244, 19.896], [5.954, 1.59, 19.453], [3.928, 8.474, 16.244], [2.423, 6.97, 19.447], [5.963, 6.655, 21.57], [0.791, 2.769, 19.7], [0.719, 5.238, 22.053], [2.467, 4.121, 21.772], [7.718, 9.044, 23.593], [0.717, 3.8, 23.588], [7.632, 0.256, 19.894], [9.467, 7.899, 23.162], [5.893, 0.322, 17.84], [4.13, 8.082, 19.46], [9.464, 8.371, 17.967], [1.363, 7.891, 14.398], [4.229, 2.768, 19.745], [9.464, 7.036, 19.486], [4.217, 10.49, 22.069], [0.734, 0.297, 19.899], [9.47, 6.651, 21.574], [2.523, 7.059, 16.124], [7.718, 10.492, 22.072], [5.968, 4.126, 21.774], [7.718, 1.358, 23.546], [2.468, 2.653, 23.169], [0.717, 10.49, 22.07], [9.471, 4.122, 21.77], [7.72, 5.238, 22.051], [0.72, 1.356, 23.546], [4.215, 9.042, 23.59], [9.498, 1.713, 19.487], [4.218, 1.356, 23.545], [7.7, 2.76, 19.663], [4.185, 5.515, 19.946], [9.548, 3.175, 17.928], [0.866, 5.527, 19.701], [5.968, 9.38, 21.782], [7.721, 3.8, 23.584], [5.968, 1.407, 21.587], [5.966, 7.898, 23.16], [0.544, 10.173, 13.381], [7.759, 9.539, 18.162], [7.785, 9.609, 16.091], [4.217, 5.237, 22.052], [2.466, 9.376, 21.778], [7.665, 5.536, 19.942], [9.468, 1.402, 21.588], [8.233, 6.956, 15.781], [7.715, 6.603, 23.524], [5.923, 3.043, 17.833], [2.501, 1.603, 19.458], [0.718, 8.11, 19.821], [9.278, 5.659, 17.993], [4.216, 3.799, 23.585], [7.67, 4.261, 18.304], [4.313, 9.53, 18.027], [5.988, 6.969, 19.484], [1.866, 8.01, 17.716], [0.763, 4.192, 18.184], [5.781, 6.867, 16.052], [4.76, 9.627, 12.27], [9.425, 0.394, 18.026], [6.608, 2.558, 15.514], [2.194, 3.166, 11.51], [5.962, 5.582, 17.985], [7.711, 8.074, 19.724], [10.448, 0.448, 10.817], [2.742, 9.397, 13.039], [6.216, 7.834, 12.267], [9.391, 5.366, 15.928], [2.53, 0.175, 17.973], [4.728, 3.576, 10.568], [5.367, 5.502, 12.44], [6.069, 8.265, 17.862], [1.252, 6.076, 12.84]]}, "run_times": ["melt and quench of 2 cells with the learned potential PET-MAD, 64 runs (162 atoms): 1,901 to 6,134 s each on 4 vCPUs (AMD EPYC, Intel Xeon).", "r²SCAN relaxation, 128 runs (162 atoms): 123 to 1,045 s each on 16 vCPUs (AMD EPYC, Intel Xeon).", "HSE06 single point, 4 runs (162 atoms): 644 to 1,051 s each on 16 vCPUs (Intel Xeon)."]}